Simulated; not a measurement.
{"formula": "Ba2HfTiO6", "space_group": "Fm-3m", "property": "electric field gradients and quadrupole couplings", "method": {"name": "r²SCAN", "program": "dft", "known_error": "In our tests on 74 crystals, 83 quadrupole couplings of various elements lay typically 10% from the measured ones, and within 25% four times in five, though small ones can be far off."}, "notes": ["The gradients are for atoms at rest. Vzz is the tensor's principal value of largest size. A coupling is the size of eQVzz/h, for the isotope's tabulated quadrupole moment Q (Stone, IAEA, INDC(NDS)-0833, 2021).", "Spin–orbit coupling is left out, which can move the gradients at and beside Hf. In our tests it moved some heavy elements' by next to nothing, and Bi's in Bi₂Se₃ by over half.", "The remaining notes are on the crystal's structure and ground state.", "The gap in r²SCAN is typically 20 to 30% too narrow, by our tests."], "values": {"sites": {"Ba": {"Vzz_1e21_V_per_m2": 0.0}, "Hf": {"Vzz_1e21_V_per_m2": 0.0}, "Ti": {"Vzz_1e21_V_per_m2": 0.0}, "O": {"Vzz_1e21_V_per_m2": 1.43, "asymmetry": 0.0, "Vzz_axis": "along ⟨100⟩ (along its bonds to Hf and Ti)", "isotope": "17O", "quadrupole_coupling_size_MHz": 0.888, "highest_NQR_line_MHz": 0.266}}}, "structure": {"cell": {"a": 8.164}, "sites": [["Ba", "8c", 0.25, 0.25, 0.25], ["Hf", "4a", 0, 0, 0], ["Ti", "4b", 0.5, 0.5, 0.5], ["O", "24e", 0.2563, 0, 0]], "relaxed_in": "r²SCAN", "starting_structure": "a calculated one from the Alexandria database"}, "ground_state": {"method": "r²SCAN", "program": "dft", "energy_above_hull_meV_per_atom": 5, "magnetic_order": "none"}, "notes_on_the_results": {"notes": ["Among the atoms of O, Vzz lies along 3 different directions.", "By Löwdin's projections, O's p orbital along the axis of Vzz holds 1.63 electrons, and the two across it 1.67 each on average. These counts move charge from anions to cations, so they compare only between sites with like neighbours, and to about 0.03 electron. In our tests an imbalance of under 0.2 electron followed the gradient poorly."]}, "run_times": {"this_property": ["r²SCAN single point with electric field gradients (10 atoms, 7×7×7 k-mesh): 9 s on 4 vCPUs (AMD EPYC).", "r²SCAN single point (10 atoms, 7×7×7 k-mesh): 7 s on 4 vCPUs (AMD EPYC).", "Together these used 64 vCPU-seconds."]}}